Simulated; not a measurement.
{"formula": "ScPd2Zn10", "space_group": "Fmmm", "property": "electric field gradients and quadrupole couplings", "method": {"name": "r²SCAN", "program": "our DFT code", "known_error": "In our tests on 74 crystals, 83 quadrupole couplings of various elements lay typically 10% from the measured ones, and within 25% four times in five, though small ones can be far off."}, "notes": ["The gradients are for atoms at rest. Vzz is the tensor's principal value of largest size. A coupling is the size of eQVzz/h, for the isotope's tabulated quadrupole moment Q (Stone, IAEA, INDC(NDS)-0833, 2021). A site's number counts its element's sites in the structure's order.", "The gradient at Pd is what is left of large parts that cancel. In our repeats of gradients over 0.3 × 10²¹ V/m² that passed our other checks, our DFT code's and VASP's sizes differed by over a quarter at 3 of 36 sites of Pd and 12 of 55 of Pt."], "caution": "Some of these results are doubtful; see the notes after them.", "values": {"sites": {"Sc": {"Vzz_1e21_V_per_m2": -1.34, "asymmetry": 0.85, "Vzz_axis": "along c", "isotope": "45Sc", "quadrupole_coupling_size_MHz": 7.11, "highest_NQR_line_MHz": 1.41}, "Pd": {"Vzz_1e21_V_per_m2": -6.6, "asymmetry": 0.69, "isotope": "105Pd", "quadrupole_coupling_size_MHz": 105, "highest_NQR_line_MHz": 29.3}, "Zn1": {"Vzz_1e21_V_per_m2": -2.21, "asymmetry": 0.21, "isotope": "67Zn", "quadrupole_coupling_size_MHz": 6.52, "highest_NQR_line_MHz": 1.94}, "Zn2": {"Vzz_1e21_V_per_m2": -3.99, "asymmetry": 0.71, "isotope": "67Zn", "quadrupole_coupling_size_MHz": 11.8, "highest_NQR_line_MHz": 3.26}, "Zn3": {"Vzz_1e21_V_per_m2": -3.13, "asymmetry": 0.89, "isotope": "67Zn", "quadrupole_coupling_size_MHz": 9.22, "highest_NQR_line_MHz": 2.48}}}, "structure": {"cell": {"a": 5.29, "b": 12.099, "c": 12.305}, "sites": [["Sc", "4a", 0, 0, 0], ["Pd", "8d", 0.25, 0, 0.25], ["Zn", "8e", 0.25, 0.25, 0], ["Zn", "16m", 0, 0.1072, 0.3941], ["Zn", "16m", 0, 0.1722, 0.1753]], "relaxed_in": "r²SCAN", "starting_structure": "a calculated one from the Alexandria database"}, "ground_state": {"method": "r²SCAN", "program": "our DFT code", "energy_above_hull_meV_per_atom": 76, "magnetic_order": "none"}, "notes_on_the_results": {"notes": ["At Sc, a coarser mesh of k-points changes the gradient by 6%.", "At Pd, Zn1, Zn2 and Zn3, a coarser mesh of k-points may change the gradient by up to a quarter, or by 0.04 × 10²¹ V/m² where it is small.", "Where the asymmetry is near 1, Vzz's sign and axis say little."]}, "run_times": {"this_property": ["Our DFT code, r²SCAN single point with electric field gradients, 2 runs (13 atoms): 9 s (500 k-points) and 18 s (1,215 k-points) on 16 vCPUs (AMD EPYC)."]}}